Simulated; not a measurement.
{"formula": "Sr4Bi2O", "space_group": "P2_1/m", "property": "infrared spectrum", "method": {"name": "r²SCAN+rVV10, from the harmonic vibrations at Γ and the Born charges, with the response to a field in r²SCAN", "program": "dft", "known_error": "In our tests of r²SCAN on 200 measured infrared and Raman lines of 41 crystals, half of the frequencies were within 1.6% and nine in ten within 7%, soft ones worst, but no intensity was compared with a measurement."}, "notes": ["By symmetry, the optical modes are 13Ag + 8Bg, seen in Raman spectra alone; and 7Au + 11Bu, seen in infrared spectra alone.", "Only a few kinds of bond are examined in naming a mode's motion, so it may also stretch others.", "The lines are at their harmonic, transverse frequencies. Stability away from Γ wasn't calculated. Intensities are areas, averaged over directions and for a mole of the formula as it's written. A relative one has the largest as 100, and is null where symmetry forbids the line. Brackets give the direction of the field that is absorbed. Only the main shares of the kinetic energy are given.", "The remaining notes are on the crystal's structure and ground state.", "The ground state's two gaps alone don't show whether spin–orbit coupling has inverted the bands.", "Without spin–orbit coupling, the gap in r²SCAN+rVV10 of a compound of Pb, Bi or Po can be far wider than the real one, as it is in PbTe and Bi₂Te₃.", "With spin–orbit coupling a gap in r²SCAN+rVV10 is usually too narrow, unless the bands are inverted, so it needn't be nearer the real one than the gap without."], "caution": "Some of these results are doubtful; see the notes after them.", "structure": {"cell": {"a": 7, "b": 7.338, "c": 9.875, "beta": 110.8}, "sites": [["Sr", "2e", 0.0744, 0.25, 0.3461], ["Sr", "2e", 0.1292, 0.25, 0.953], ["Sr", "4f", 0.4925, 0.5085, 0.7327], ["Bi", "2e", 0.6936, 0.25, 0.0342], ["Bi", "2e", 0.8046, 0.25, 0.5829], ["O", "2e", 0.2852, 0.25, 0.2097]], "relaxed_in": "r²SCAN+rVV10", "starting_structure": "a calculated one from the Alexandria database"}, "values": {"infrared_active_lines": 18, "strongest_line_cm-1": 414, "its_intensity_km_per_mol": 832, "total_intensity_km_per_mol": 2777, "highest_polar_longitudinal_frequency_cm-1": 437, "lines": [{"frequency_cm-1": 43, "symmetry": "Ag", "relative_intensity": null, "raman_active": true, "kinetic_energy": "Bi 75%, Sr 23%"}, {"frequency_cm-1": 45, "symmetry": "Au (∥ b)", "relative_intensity": 11, "raman_active": false, "kinetic_energy": "Sr 75%, Bi 24%"}, {"frequency_cm-1": 46, "symmetry": "Bg", "relative_intensity": null, "raman_active": true, "kinetic_energy": "Bi 56%, Sr 44%"}, {"frequency_cm-1": 51, "symmetry": "Au (∥ b)", "relative_intensity": 0, "raman_active": false, "kinetic_energy": "Bi 99%"}, {"frequency_cm-1": 51, "symmetry": "Bu (⊥ b)", "relative_intensity": 6, "raman_active": false, "kinetic_energy": "Bi 90%"}, {"frequency_cm-1": 54, "symmetry": "Ag", "relative_intensity": null, "raman_active": true, "kinetic_energy": "Bi 52%, Sr 46%"}, {"frequency_cm-1": 55, "symmetry": "Bg", "relative_intensity": null, "raman_active": true, "kinetic_energy": "Bi 70%, Sr 28%"}, {"frequency_cm-1": 65, "symmetry": "Ag", "relative_intensity": null, "raman_active": true, "kinetic_energy": "Bi 83%, Sr 16%"}, {"frequency_cm-1": 66, "symmetry": "Bg", "relative_intensity": null, "raman_active": true, "kinetic_energy": "Sr 59%, Bi 39%"}, {"frequency_cm-1": 66, "symmetry": "Au (∥ b)", "relative_intensity": 0, "raman_active": false, "kinetic_energy": "Sr 100%"}, {"frequency_cm-1": 69, "symmetry": "Ag", "relative_intensity": null, "raman_active": true, "kinetic_energy": "Bi 80%, Sr 20%"}, {"frequency_cm-1": 69, "symmetry": "Bg", "relative_intensity": null, "raman_active": true, "kinetic_energy": "Sr 77%, Bi 20%"}, {"frequency_cm-1": 77, "symmetry": "Bu (⊥ b)", "relative_intensity": 2, "raman_active": false, "kinetic_energy": "Bi 75%, Sr 25%"}, {"frequency_cm-1": 78, "symmetry": "Bg", "relative_intensity": null, "raman_active": true, "kinetic_energy": "Sr 99%"}, {"frequency_cm-1": 81, "symmetry": "Ag", "relative_intensity": null, "raman_active": true, "kinetic_energy": "Sr 73%, Bi 26%"}, {"frequency_cm-1": 81, "symmetry": "Au (∥ b)", "relative_intensity": 7, "raman_active": false, "kinetic_energy": "Sr 89%"}, {"frequency_cm-1": 89, "symmetry": "Bu (⊥ b)", "relative_intensity": 14, "raman_active": false, "kinetic_energy": "Bi 51%, Sr 48%"}, {"frequency_cm-1": 93, "symmetry": "Ag", "relative_intensity": null, "raman_active": true, "kinetic_energy": "Sr 63%, Bi 33%"}, {"frequency_cm-1": 95, "symmetry": "Bu (⊥ b)", "relative_intensity": 9, "raman_active": false, "kinetic_energy": "Sr 78%, Bi 21%"}, {"frequency_cm-1": 96, "symmetry": "Au (∥ b)", "relative_intensity": 3, "raman_active": false, "kinetic_energy": "Sr 87%"}, {"frequency_cm-1": 102, "symmetry": "Ag", "relative_intensity": null, "raman_active": true, "kinetic_energy": "Sr 75%, Bi 22%"}, {"frequency_cm-1": 104, "symmetry": "Bg", "relative_intensity": null, "raman_active": true, "kinetic_energy": "Sr 87%"}, {"frequency_cm-1": 106, "symmetry": "Bu (⊥ b)", "relative_intensity": 12, "raman_active": false, "kinetic_energy": "Sr 54%, Bi 43%"}, {"frequency_cm-1": 108, "symmetry": "Au (∥ b)", "relative_intensity": 8, "raman_active": false, "kinetic_energy": "Sr 95%"}, {"frequency_cm-1": 116, "symmetry": "Bg", "relative_intensity": null, "raman_active": true, "kinetic_energy": "Sr 96%"}, {"frequency_cm-1": 120, "symmetry": "Ag", "relative_intensity": null, "raman_active": true, "kinetic_energy": "Sr 78%, Bi 22%"}, {"frequency_cm-1": 122, "symmetry": "Bu (⊥ b)", "relative_intensity": 4, "raman_active": false, "kinetic_energy": "Sr 94%"}, {"frequency_cm-1": 131, "symmetry": "Bu (⊥ b)", "relative_intensity": 5, "raman_active": false, "kinetic_energy": "Sr 91%"}, {"frequency_cm-1": 143, "symmetry": "Ag", "relative_intensity": null, "raman_active": true, "kinetic_energy": "Sr 98%"}, {"frequency_cm-1": 145, "symmetry": "Ag", "relative_intensity": null, "raman_active": true, "kinetic_energy": "Sr 94%"}, {"frequency_cm-1": 154, "symmetry": "Bu (⊥ b)", "relative_intensity": 4, "raman_active": false, "kinetic_energy": "Sr 97%"}, {"frequency_cm-1": 195, "symmetry": "Ag", "relative_intensity": null, "raman_active": true, "kinetic_energy": "Sr 97%"}, {"frequency_cm-1": 196, "symmetry": "Bu (⊥ b)", "relative_intensity": 6, "raman_active": false, "kinetic_energy": "Sr 97%"}, {"frequency_cm-1": 360, "symmetry": "Bu (⊥ b)", "relative_intensity": 71, "raman_active": false, "kinetic_energy": "O 91%", "motion": "stretches Sr–O"}, {"frequency_cm-1": 367, "symmetry": "Ag", "relative_intensity": null, "raman_active": true, "kinetic_energy": "O 91%", "motion": "stretches Sr–O"}, {"frequency_cm-1": 376, "symmetry": "Bg", "relative_intensity": null, "raman_active": true, "kinetic_energy": "O 90%", "motion": "stretches Sr–O"}, {"frequency_cm-1": 378, "symmetry": "Au (∥ b)", "relative_intensity": 71, "raman_active": false, "kinetic_energy": "O 90%", "motion": "stretches Sr–O"}, {"frequency_cm-1": 412, "symmetry": "Ag", "relative_intensity": null, "raman_active": true, "kinetic_energy": "O 92%", "motion": "stretches Sr–O"}, {"frequency_cm-1": 414, "symmetry": "Bu (⊥ b)", "relative_intensity": 100, "raman_active": false, "kinetic_energy": "O 92%", "motion": "stretches Sr–O"}]}, "ground_state": {"method": "r²SCAN+rVV10", "program": "dft", "energy_above_hull_meV_per_atom": 85, "magnetic_order": "none"}, "notes_on_the_results": {"notes": ["The Born charges, as means over directions and each element's atoms, are 2.30 for Sr, −3.03 for Bi and −3.12 for O. A line's dipole needn't follow from the mean Born charges, since their principal values run from 1.93 to 2.83 for Sr.", "Spin–orbit coupling more than halves the gap in r²SCAN+rVV10, so these values, which leave it out, may be far off.", "The remaining notes are on the crystal's structure and ground state.", "The crystal lies 85 meV per atom above another structure of this formula, one from the Materials Project in space group I4mm."]}, "run_times": {"this_property": ["r²SCAN+rVV10 finite-difference Γ-point phonons with their ground state (14 atoms, 90 k-points): 9.3 min on 16 vCPUs (Intel Xeon).", "r²SCAN DFPT permittivity and Born charges with their ground state (14 atoms, 90 k-points, further k-points of its own for the field's response): 4.8 min on 16 vCPUs (Intel Xeon).", "Together these used 3.7 vCPU-hours."]}}